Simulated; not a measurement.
{"formula": "CaSnCl6", "space_group": "C2/m", "property": "band gap", "method": {"name": "HSE06, without phonons or spin–orbit coupling, but for the values that name the coupling", "program": "dft", "known_error": "In our tests on 31 oxides and halides of Zn, Cd, Ga, In, Ge, Sn or Sb, HSE06's gap was nearly always narrower than the measured one, by 0.55 eV on average."}, "notes": ["HSE06's band edges were sought on its k-mesh, at points where the ground state's bands lie at or near their edges, and where its own levels pointed to a narrower gap. So a place that symmetry doesn't fix is usually taken from those bands, and is only rough.", "The change that spin–orbit coupling makes to the gap is from HSE06 made self-consistent with it.", "Coordinates of k are in the reciprocal axes of the conventional cell."], "structure": {"cell": {"a": 6.5, "b": 10.796, "c": 6.391, "beta": 106.38}, "sites": [["Ca", "2a", 0, 0, 0], ["Sn", "2d", 0, 0.5, 0.5], ["Cl", "4i", 0.2507, 0, 0.7248], ["Cl", "8j", 0.2147, 0.3399, 0.7339]], "relaxed_in": "r²SCAN+rVV10", "starting_structure": "a calculated one from the Alexandria database"}, "values": {"band_gap_eV": 3.81, "gap_type": "indirect", "valence_top_at": "near k = (0.59, 0, −0.59)", "conduction_bottom_at": "Γ", "least_direct_gap_eV": 3.95, "least_direct_gap_at": "Γ", "band_gap_with_spin_orbit_eV": 3.81, "least_direct_gap_with_spin_orbit_eV": 3.92}, "ground_state": {"method": "r²SCAN+rVV10", "program": "dft", "energy_above_hull_meV_per_atom": 20, "band_gap_eV": 2.93, "band_gap_with_spin_orbit_eV": 2.93, "magnetic_order": "none"}, "run_times": {"this_property": ["HSE06 single point with band energies, 2 runs (8 atoms): 8 s (3×3×3 k-mesh, bands at 1 k-point) and 24 s (45 k-points, bands at 8 k-points) on 16 vCPUs (Intel Xeon).", "HSE06+SOC single point with band energies (8 atoms, 3×3×3 k-mesh, bands at 1 k-point): 62 s on 16 vCPUs (Intel Xeon).", "Together these used 25 vCPU-minutes."]}}